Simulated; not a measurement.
{"formula": "LaAl3(BO3)4", "space_group": "R32", "property": "Seebeck coefficient against doping and temperature", "of": {"carriers": "holes"}, "method": {"name": "Boltzmann equation at a constant relaxation time, on r²SCAN's bands with spin–orbit coupling", "program": "The DFT code and BoltzTraP2 26.3.1", "known_error": "In our only tests with gaps over 1 eV in r²SCAN, on three oxides and TiCoSb, whose gaps reach 2.2 eV, it fell short of all 14 measured coefficients, typically by a third."}, "notes": ["BoltzTraP2 interpolated the bands from 42 k-points that symmetry leaves distinct, and misses further points near the edges by about 1 meV.", "Each mass is that of one parabolic band with as many holes and the same conductivity or Seebeck coefficient.", "The values without an axis are for grains of all orientations side by side.", "While one sign of carrier conducts, the coefficient depends on how the relaxation time changes with energy, and not on its length. The second set of values has scattering in proportion to the density of states, which in doped crystals missed measurements by more, nearly always falling short, and sometimes had the wrong sign.", "The highest power factor is sought among the dopings of 10¹⁷ to 10²¹ per cm³ that give the coefficient the carriers' own sign, and leave the Fermi level within 0.5 eV of the gap.", "Doping only moves the Fermi level in the static crystal's bands, which is crude at 10²¹ per cm³. Phonon drag and polarons are left out, and whether the crystal can be so doped or so heated isn't calculated.", "The remaining notes are on the crystal's structure and ground state.", "The gap in r²SCAN is typically 20 to 30% too narrow, by our tests."], "values": {"net_doping_per_cm3": [1e+18, 1e+19, 1e+20, 1e+21], "seebeck_coefficient_microvolt_per_K": {"300 K": [574, 377, 194, 78], "600 K": [703, 505, 310, 132], "900 K": [763, 565, 367, 177]}, "seebeck_coefficient_with_scattering_by_density_of_states_microvolt_per_K": {"300 K": [500, 304, 120, -26], "600 K": [626, 428, 232, 49], "900 K": [694, 496, 298, 106]}, "seebeck_coefficient_by_axis_microvolt_per_K": {"a": {"300 K": [578, 381, 199, 82], "600 K": [707, 509, 314, 135], "900 K": [764, 565, 368, 176]}, "c": {"300 K": [546, 349, 162, 22], "600 K": [665, 467, 271, 93], "900 K": [754, 556, 360, 183]}}, "conductivity_over_relaxation_time_1e18_per_ohm_m_s": {"300 K": [0.014, 0.14, 1.2, 6.2], "600 K": [0.0054, 0.053, 0.51, 3.5], "900 K": [0.003, 0.03, 0.29, 2.3]}, "conductivity_over_relaxation_time_by_axis_1e18_per_ohm_m_s": {"a": {"300 K": [0.018, 0.18, 1.6, 8.5], "600 K": [0.0073, 0.072, 0.69, 4.9], "900 K": [0.0041, 0.041, 0.4, 3.2]}, "c": {"300 K": [0.0053, 0.052, 0.43, 1.4], "600 K": [0.0015, 0.015, 0.14, 0.79], "900 K": [0.00075, 0.0074, 0.072, 0.53]}}, "fermi_level_below_the_valence_band_top_eV": {"300 K": [-0.11, -0.05, 0.02, 0.11], "600 K": [-0.31, -0.19, -0.07, 0.06], "900 K": [-0.55, -0.37, -0.19, 0.0]}, "conductivity_mass_in_electron_masses": {"300 K": [2.1, 2.1, 2.3, 4.6], "600 K": [5.3, 5.3, 5.5, 8.0], "900 K": [9.5, 9.5, 9.8, 12]}, "seebeck_mass_in_electron_masses": {"300 K": [1.9, 1.9, 2.0, 2.7], "600 K": [2.5, 2.5, 2.6, 2.5], "900 K": [2.7, 2.7, 2.7, 2.6]}, "highest_power_factor_over_relaxation_time_1e10_W_per_m_K2_s": {"300 K": 4.9, "600 K": 7.0, "900 K": 7.4}, "doping_at_that_power_factor_per_cm3": {"300 K": 2e+20, "600 K": 5e+20, "900 K": 8e+20}, "seebeck_coefficient_at_that_power_factor_microvolt_per_K": {"300 K": 148, "600 K": 188, "900 K": 195}, "gap_of_these_bands_eV": 5.38}, "structure": {"cell": {"a": 9.366, "c": 7.357}, "sites": [["La", "3a", 0, 0, 0], ["Al", "9d", 0.5567, 0, 0], ["B", "3b", 0, 0, 0.5], ["B", "9e", 0.4402, 0, 0.5], ["O", "9e", 0.589, 0, 0.5], ["O", "9e", 0.8514, 0, 0.5], ["O", "18f", 0.0345, 0.2225, 0.195]], "relaxed_in": "r²SCAN", "starting_structure": "a calculated one from the Alexandria database"}, "ground_state": {"method": "r²SCAN", "program": "dft", "energy_above_hull_meV_per_atom": 0, "magnetic_order": "none"}, "notes_on_the_results": {"notes": ["The bands have a gap of 5.38 eV, against a gap of 5.41 eV without spin–orbit coupling. r²SCAN puts empty f bands too low and filled ones too high, so these results would be unreliable if the narrow f bands of La lay near a band edge, which this calculation doesn't tell.", "Within 0.3 eV of their top, the valence bands have maxima at Γ (one valley) and at the zone-boundary point k = (0, 1, 0.5) (one valley, 0.15 eV lower). Here k is in the reciprocal axes of the conventional cell. Valleys with a barrier of under 15 meV between them count as one."]}, "run_times": {"this_property": ["r²SCAN+SOC single point with band energies, 2 runs (20 atoms, 4×4×4 k-mesh): 16 s (bands at 34 k-points) and 16 s (bands at 40 k-points) on 16 vCPUs (AMD EPYC).", "BoltzTraP2, band interpolation and Boltzmann transport (20 atoms, 30 bands, 42 irreducible k-points): 10 s on 4 vCPUs (Intel Xeon).", "BoltzTraP2, band interpolation and search for valleys (20 atoms, 30 bands, 42 irreducible k-points): 2 s on 4 vCPUs (Intel Xeon).", "Together these used 9.3 vCPU-minutes."]}}